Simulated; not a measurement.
{"formula": "MnTe", "space_group": "F-43m", "property": "Bader charges", "method": {"name": "r²SCAN+rVV10, with Bader's analysis of the density", "program": "our DFT code", "known_error": "In our tests on over 100 crystals, our DFT code's and VASP's mean charges of an element differed by 0.01 e in the median, and by about 0.3 e at most, in perchlorates, where our DFT code's match a calculation with all the electrons."}, "notes": ["A Bader charge is not an oxidation state: in a salt it's usually smaller, and in an alloy it also counts how the atoms share the space.", "Our own script averages the atoms' charges, and gives any maximum of the density on a bond between two like atoms of a non-metal or metalloid to those atoms.", "The values leave out spin–orbit coupling.", "The remaining notes are on the crystal's structure and ground state.", "Without a U, the gap in r²SCAN+rVV10 of a compound with moments on an open d shell can be several times too narrow.", "With spin–orbit coupling a gap in r²SCAN+rVV10 is usually too narrow, so it needn't be nearer the real one than the gap without.", "r²SCAN+rVV10 can choose the wrong magnetic order, or give one to a crystal that really has none."], "caution": "The crystal's structure or ground state is in some doubt; see the notes after the results.", "values": {"mean_charges_e": {"Mn": 0.97, "Te": -0.97}, "mean_basin_volumes_Å3": {"Mn": 17.1, "Te": 44.6}}, "structure": {"cell": {"a": 6.272}, "sites": [["Mn", "4a", 0, 0, 0], ["Te", "4c", 0.25, 0.25, 0.25]], "relaxed_in": "r²SCAN+rVV10", "starting_structure": "a calculated one from the Open Quantum Materials Database"}, "ground_state": {"method": "r²SCAN+rVV10", "program": "our DFT code", "energy_above_hull_meV_per_atom": 29, "magnetic_order": "antiferromagnetic"}, "notes_on_the_results": {"notes": ["The remaining notes are on the crystal's structure and ground state.", "The crystal lies 29 meV per atom above another structure of this formula, one from our own calculations in space group P4/nmm.", "Another structure of this formula, a measured one (COD 1537607) in space group P6_3/mmc, lies 17 meV per atom below the crystal.", "In its magnetic order, a distortion strains the crystal by up to 0.4%, which is averaged out in the structure that is given."]}, "run_times": {"this_property": ["Our DFT code, r²SCAN+rVV10 single point with Bader charges (8 atoms, 216 k-points, spin-polarised): 66 s on 4 vCPUs (AMD EPYC)."]}}